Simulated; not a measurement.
{"formula": "WMoSe3S", "space_group": "P-6m2", "property": "dielectric response", "method": {"name": "r²SCAN perturbation theory for the field, and r²SCAN+rVV10 finite displacements for the vibrations, at 0 K", "program": "dft", "known_error": "In our tests against measurements, in r²SCAN, electronic permittivities over 5, in transition metals' compounds, were typically 16% too high (12 crystals), and static ones under 20 in those compounds were 13% off (10, mostly measured at room temperature)."}, "notes": ["In our tests on crystals that have gaps under 1.5 eV and no Pb or Bi, the electronic permittivity was up to 40% off.", "The indices and the reflectance, at normal incidence, hold well below the gap and above the vibrations, and the polarisability is by Clausius and Mossotti's relation. A single permittivity is a mean over directions, and the single index and the reflectance follow from the mean electronic permittivity. The principal indices are listed lowest first, and the birefringence is their spread.", "Tensors have x along a and y in the plane of a and b, and a Born tensor is that of the atom at its site's listed position, with a row for each direction of the field. An element's sites are numbered in the structure's order.", "The listed frequencies are harmonic, at Γ and transverse, with each degenerate set given once. Stability away from Γ wasn't calculated.", "The static permittivity is for a cell that keeps its shape, so it leaves out any part from a piezoelectric strain.", "The values leave out spin–orbit coupling."], "caution": "Some of these results are doubtful; see the notes after them.", "structure": {"cell": {"a": 3.267, "c": 25.942}, "sites": [["W", "1a", 0, 0, 0], ["W", "1b", 0, 0, 0.5], ["Mo", "2h", "1/3", "2/3", 0.2458], ["Se", "2g", 0, 0, 0.1814], ["Se", "2g", 0, 0, 0.3102], ["Se", "2h", "1/3", "2/3", 0.4353], ["S", "2h", "1/3", "2/3", 0.059]], "relaxed_in": "r²SCAN+rVV10", "starting_structure": "a calculated one from the Alexandria database"}, "values": {"static_permittivity": 12.3, "electronic_permittivity": 12.1, "ionic_permittivity": 0.2, "refractive_index": 3.47, "principal_refractive_indices": [2.506, 3.869, 3.869], "birefringence": 1.363, "reflectance_below_the_gap": 0.306, "electronic_polarisability_Å3_per_formula_unit": 22.5, "static_permittivity_tensor": [[15.2, 0, 0], [0, 15.2, 0], [0, 0, 6.32]], "electronic_permittivity_tensor": [[15.0, 0, 0], [0, 15.0, 0], [0, 0, 6.28]], "born_charges_e": [{"site": "W1", "mean": -0.38, "tensor": [[-0.34, 0, 0], [0, -0.34, 0], [0, 0, -0.47]]}, {"site": "W2", "mean": -0.93, "tensor": [[-1.11, 0, 0], [0, -1.11, 0], [0, 0, -0.57]]}, {"site": "Mo", "mean": -1.33, "tensor": [[-1.66, 0, 0], [0, -1.66, 0], [0, 0, -0.66]]}, {"site": "Se1", "mean": 0.66, "tensor": [[0.83, 0, 0], [0, 0.83, 0], [0, 0, 0.32]]}, {"site": "Se2", "mean": 0.67, "tensor": [[0.83, 0, 0], [0, 0.83, 0], [0, 0, 0.35]]}, {"site": "Se3", "mean": 0.46, "tensor": [[0.56, 0, 0], [0, 0.56, 0], [0, 0, 0.27]]}, {"site": "S", "mean": 0.2, "tensor": [[0.17, 0, 0], [0, 0.17, 0], [0, 0, 0.25]]}], "infrared_active_frequencies_cm-1": [16, 24, 28, 42, 170, 247, 250, 290, 312, 340, 358, 423], "permittivity_that_each_adds": [0.0, 0.0, 0.0, 0.0, 0.0, 0.0, 0.03, 0.15, 0.0, 0.0, 0.01, 0.0], "other_optical_frequencies_cm-1": [18, 31, 170, 176, 246, 254, 286, 290, 358, 418], "highest_polar_longitudinal_frequency_cm-1": 423}, "ground_state": {"method": "r²SCAN+rVV10", "program": "dft", "energy_above_hull_meV_per_atom": 11, "magnetic_order": "none"}, "notes_on_the_results": {"notes": ["The least direct gap is only 0.84 eV in r²SCAN+rVV10, whose gaps are usually too narrow, so the electronic permittivity and the figures that grow with it may be too large. In our tests r²SCAN's ε∞ was 7% above measurement in GaAs, but 29% in Cu₂O, whose band edge has d states.", "Of the 0.20 that the ions add to the mean permittivity, 0.15 comes from the vibration at 290 cm⁻¹ (kinetic energy 62% Mo and 38% Se) and 0.03 from that at 250 cm⁻¹ (54% Se and 46% W). The polar vibrations' mean frequency, weighted by what each adds and taken over inverse squares, is 286 cm⁻¹. That leaves out those under 250 cm⁻¹, which together add under 0.01.", "The lowest optical vibration's kinetic energy is 63% W, 25% Se and 12% S, and the highest one's 75% S and 25% W.", "The lowest frequency is too near zero to tell whether the crystal would distort, since for such a vibration a real one under 20 cm⁻¹ can't be told from an imaginary one.", "The remaining notes are on the crystal's structure and ground state.", "The crystal's relaxation began in space group P3m1 with 12 atoms in the primitive cell, and ended within 0.03 Å of the higher symmetry of space group P-6m2.", "At its size, the gap in r²SCAN+rVV10 is typically 20 to 40% too narrow, by our tests, and can be under half the real one."]}, "run_times": {"this_property": ["r²SCAN+rVV10 finite-difference Γ-point phonons with their ground state (12 atoms, 200 k-points): 3.8 min on 16 vCPUs (Intel Xeon).", "r²SCAN DFPT permittivity and Born charges with their ground state (12 atoms, 200 k-points, 392-point k-mesh for the density and further k-points of its own for the field's response): 47 s on 16 vCPUs (AMD EPYC).", "Together these used 73 vCPU-minutes."]}}